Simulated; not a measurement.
{"formula": "Ti4MnPd3", "space_group": "P4/mmm", "property": "Bader charges", "method": {"name": "r²SCAN, with Bader's analysis of the density", "program": "our DFT code", "known_error": "In our tests on over 100 crystals, our DFT code's and VASP's mean charges of an element differed by 0.01 e in the median, and by about 0.3 e at most, in perchlorates, where our DFT code's match a calculation with all the electrons."}, "notes": ["A Bader charge is not an oxidation state: in a salt it's usually smaller, and in an alloy it also counts how the atoms share the space.", "Our own script averages the atoms' charges, and gives any maximum of the density on a bond between two like atoms of a non-metal or metalloid to those atoms.", "Electrons between the atoms, as in an electride, count as an atom's unless the density has a maximum there.", "The remaining notes are on the crystal's structure and ground state.", "r²SCAN can give a metal moments that are too large, or that the real one lacks, and can choose the wrong order."], "caution": "The crystal's structure or ground state is in some doubt; see the notes after the results.", "structure": {"cell": {"a": 2.933, "c": 13.895}, "sites": [["Ti", "2g", 0, 0, 0.1037], ["Ti", "2g", 0, 0, 0.367], ["Mn", "1c", 0.5, 0.5, 0], ["Pd", "1d", 0.5, 0.5, 0.5], ["Pd", "2h", 0.5, 0.5, 0.2309]], "relaxed_in": "r²SCAN", "starting_structure": "a calculated one from the Alexandria database"}, "values": {"mean_charges_e": {"Ti": 1.27, "Mn": -1.26, "Pd": -1.27}, "mean_basin_volumes_Å3": {"Ti": 10.5, "Mn": 16.0, "Pd": 20.5}}, "ground_state": {"method": "r²SCAN", "program": "our DFT code", "energy_above_hull_meV_per_atom": 13, "magnetic_order": "antiferromagnetic", "kind_of_order_is_decided_in_this_method": false}, "notes_on_the_results": {"notes": ["The remaining notes are on the crystal's structure and ground state.", "The magnetic order is undecided, since the lowest states are too close to rank with confidence."]}, "run_times": {"this_property": ["Our DFT code, r²SCAN single point with Bader charges (16 atoms, 392 k-points, spin-polarised): 42 s on 16 vCPUs (AMD EPYC)."]}}